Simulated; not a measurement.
{"formula": "NbBr5", "space_group": "P-1", "property": "an insulator's quasiparticle gap, as photoemission measures it", "method": {"name": "G₀W₀, starting from the crystal as relaxed in r²SCAN+rVV10", "program": "dft", "settings": {"start": "r²SCAN"}, "as_run": ["G₀W₀ from r²SCAN, by the DFT code, on the structure that r²SCAN+rVV10 relaxed in the DFT code, with the screening's full dependence on frequency and without spin–orbit coupling or phonons."], "by_quantity": ["band gap, least direct gap: G₀W₀ from r²SCAN"], "in_general": "One step of many-body perturbation theory corrects a starting functional's band edges for screened exchange and correlation. Excitons, phonons and spin–orbit coupling, which usually lower absorption edges, are left out. Started from r²SCAN it averaged 0.1 eV above 24 simple solids' measured gaps, and started from HSE06 0.3, scattering by 0.2. From r²SCAN, shallow filled d levels left gaps too narrow, by 1.4 eV in CuCl and 0.5 in ZnO, probably partly because our basis is incomplete. The DFT code calculates the quasiparticle levels. Our own scripts extrapolate them in plane waves and k-points, interpolate the corrections onto the crystal's denser bands, and for heavy atoms may estimate spin–orbit coupling from its effect in r²SCAN."}, "notes": ["G₀W₀ from r²SCAN, by the DFT code, on the structure that r²SCAN+rVV10 relaxed in the DFT code, with the screening's full dependence on frequency and without spin–orbit coupling or phonons."], "caution": "Some of these results are doubtful; see the notes after them.", "values": {"band_gap_by_G₀W₀_from_r²SCAN_in_eV": 2.97, "least_direct_gap_by_G₀W₀_from_r²SCAN_in_eV": 3.05, "excess_of_the_least_direct_gap_over_the_band_gap_by_G₀W₀_from_r²SCAN_in_eV": 0.08}, "structure": {"cell": {"a": 6.485, "b": 7.067, "c": 9.614, "alpha": 108.93, "beta": 90.89, "gamma": 116.15}, "sites": [["Nb", "2i", 0.1073, 0.2225, 0.2236], ["Br", "2i", 0.0763, 0.8139, 0.5621], ["Br", "2i", 0.1236, 0.6156, 0.8516], ["Br", "2i", 0.2479, 0.1873, 0.9547], ["Br", "2i", 0.3105, 0.0051, 0.2484], ["Br", "2i", 0.4559, 0.5861, 0.3348]], "relaxed_in": "r²SCAN+rVV10", "starting_structure": "a measured one from the Crystallography Open Database"}, "notes_on_the_results": {"notes": ["Band gap by G₀W₀: 2.97 eV, indirect, from a point near k = (0.13, −0.09, 0) to a point near k = (0.29, 0.17, −0.33). The least direct gap is 3.05 eV, at a point near k = (0.14, −0.09, 0.03). Here k is in the reciprocal axes of the conventional cell.", "In r²SCAN without rVV10, G₀W₀'s two edge states lie 1.76 eV apart. With bare exact exchange in place of r²SCAN's exchange and correlation they would lie 9.9 eV apart, so screening takes back 6.9 eV. The quasiparticles' weights Z are 0.73 at the top and 0.72 at the bottom.", "Convergence: 18 k-points, with the screening and the empty bands cut off at 100 eV, give an unconverged 2.94 eV. Extrapolating the mesh, from 8 and 18 points, changes that by 0.00 eV. Extrapolating the basis, by runs with harder PAW files and cutoffs of up to 260 eV on a coarser mesh, and by a remainder that is fitted to higher cutoffs in small cells, changes it by +0.03 eV. An edge lies between the mesh's points, where the correction is interpolated. The numerical error is about ±0.05 eV, mostly from the basis.", "Spin–orbit coupling narrows r²SCAN's gap by 0.10 eV, and with its effect on each edge G₀W₀ would give about 2.86 eV."], "on_the_method": {"caveats": ["An edge lies between the mesh's points, where the correction is interpolated. The numerical error is about ±0.05 eV, mostly from the basis."], "uncertainty_of_the_calculation": {"band gap": "0.05 eV"}}}, "run_times": {"this_calculation": ["G₀W₀@r²SCAN quasiparticle energies with their ground state, 3 runs (12 atoms): from 25 s (4 k-points, 883 bands, 100 eV screening cutoff) to 55 s (4 k-points, 996 bands, 105 eV screening cutoff) on 4 vCPUs (AMD EPYC), summing to 2.0 min.", "G₀W₀@r²SCAN quasiparticle energies with their ground state, 2 runs (12 atoms): 49 s (4 k-points, 1,867 bands, 165 eV screening cutoff) and 52 s (18 k-points, 883 bands, 100 eV screening cutoff) on 16 vCPUs.", "G₀W₀@r²SCAN quasiparticle energies with their ground state (12 atoms, 4 k-points, 3,597 bands, 260 eV screening cutoff): 78 s on 60 vCPUs (AMD EPYC).", "r²SCAN+rVV10 single point with band energies, 2 runs (12 atoms, 32 k-points): 8 s (bands at 10 k-points) and 9 s (bands at 4 k-points) on 4 vCPUs (AMD EPYC).", "r²SCAN single point (12 atoms, 32 k-points): 10 s on 4 vCPUs (AMD EPYC).", "r²SCAN single point (12 atoms, 120 k-points): 6 s on 16 vCPUs (AMD EPYC).", "r²SCAN single point with band energies, 3 runs (12 atoms, 32 k-points): from 4 s (bands at 31 k-points) to 10 s (bands at 132 k-points) on 16 vCPUs, summing to 19 s.", "r²SCAN single point with band energies (12 atoms, 32 k-points, bands at 4 k-points): 8 s on 4 vCPUs (AMD EPYC).", "r²SCAN+SOC single point with band energies (12 atoms, 32 k-points, with a search for the band edges over many further k-points): 10 s on 16 vCPUs (AMD EPYC).", "Together these used 2.1 vCPU-hours."]}}